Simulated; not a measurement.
{"property": "core-level binding energies and their shifts (XPS)", "surface": "bare α-Al₂O₃(1-102)", "species": "pyridine (pyridine), adsorbed whole. Its N is bonded to 1 Al of the surface.", "structure_from": "r²SCAN+rVV10 in our DFT code relaxed it, after a search with a learned potential. It's the lowest structure found in which the adsorbate stays whole, and its reactions, which may lead lower, weren't searched for. In that functional it lies at -1.81 eV from the clean slab and the free adsorbate.", "series": ["Core levels after adsorption of pyridine on bare Al₂O₃, changing its form and face", "Core levels after adsorption of pyridine on α-Al₂O₃(1-102), changing how the surface is ended"], "slab": "The slab was cut from the bulk crystal, with 3 layers of five planes, of which the lowest is held. Its back is bare and relaxed. Here its cell has 90 O, 60 Al, 5 C, N and 5 H in all, on 1.22 nm², which makes 0.82 of the added species per nm².", "definition": "A binding energy is the energy that takes one electron out of that atom's core shell, with the other electrons relaxed and the nuclei held, as in the main line of an X-ray photoelectron spectrum (XPS). It counts from the clean face's vacuum level, with the substrate's own lines held where they are on the clean face, as spectra are aligned in practice. A measured spectrum counts from the sample's Fermi level, and so lies several eV lower, so it's the distances between the lines here, the substrate's included, that compare with one. A shift is this line less the other, so that a positive one is a higher binding energy. Its initial-state part is the change in the depth of the shell's Kohn–Sham level without a hole, and its final-state part is the rest, which is negative where the hole is better screened. Satellites, multiplets and vibrations are left out.", "method": "Plane-wave PAW DFT in VASP 6.6.1, in r²SCAN, HSE06 and PBEsol, all on that one structure, with a cutoff of 450 eV, real-space projectors, Gaussian smearing of 0.05 eV, the Γ point, and the Coulomb kernel cut off across the vacuum. The PAW files are O, Al_GW, C, N_GW and H. Each energy is the difference of two self-consistent total energies, with and without the hole (ΔSCF). The hole is spherical and has no spin, and the rest of the core is frozen. The runs have no spin. The electron leaves the slab. Our own classical correction turns the thin slab, with a hole in every cell, into a thick solid with one hole. It treats the hole as a charge in a layered dielectric (after Komsa and Pasquarello, Phys. Rev. Lett. 110, 095505, 2013), whose permittivity is the slab's own answer to a field in r²SCAN. With a hole the bands' fillings are held, with few or no empty bands, so VASP's warnings of too few bands and of their order are expected. The energy is minimised until a step gains under 3 meV, or for at most 16 steps (twice, if those still gain over 30), in PBEsol from the ground state's orbitals, and then in each other functional from the last one's. That aims at the state which grows out of the ground state, though where the hole pulls an empty level down, electrons can drift into it. Charges are Bader's, from critic2, and count the hole's own. They're only a rough guide to a shift, since a hole makes its atom's basin swell, and the border between two atoms of one element moves easily. So a species' gain of Bader electrons overstates what the hole draws from the slab, most of all where its atom is bonded to the surface. A bond here is a distance within about 0.4 Å of the sum of two covalent radii.", "scale": "The calculation gives only differences, so each functional is made to match one measured line of each element, which no shift depends on: N 1s at 405.52 eV in NH3 gas (as given by Jana and Herbert, 2023); C 1s at 290.84 eV in CH4 gas (as given by Wang and Chong, 2025); Al 2p3/2 at 72.7 eV from the Fermi level in aluminium (as given by Preobrajenski et al., 2021), with HSE06 made to match r²SCAN on AlCl3 gas instead; O 1s at 539.9 eV in H2O gas (as given by Ozaki et al., 2016). ", "known_errors": "Our lab check was on OH, water and small molecules on oxides, half of them on TiO₂. r²SCAN missed 14 measured shifts between two lines of one element in one sample by 0.30 eV on average, or 11% of their mean size (HSE06 by 0.31 eV and PBEsol by 0.29 eV), and by 1.1 at most, and had the right sign in 14 of the 14 of 0.2 eV or more. It missed 4 distances between lines of unlike elements by 0.34 eV on average, or 0.16% (HSE06 by 0.26 eV and PBEsol by 0.53 eV), and by 0.5 at most. That met our own marks. The scale of Al is set in a metallic crystal, and carries over to other materials less well. On such scales r²SCAN's binding energies of gases were off from measurements by -0.1 to +0.1 eV for Sn, -1.2 to -0.3 eV for Ti, -1.1 to -0.3 eV for Cr, +0.3 to +0.4 eV for Fe and +0.2 to +0.9 eV for Co (at most 0.3%), and no other element was tested. A distance between such a line and another element's has that error too, and shifts between like compounds should be surer. On the molecules by which we chose the PAW files, r²SCAN's shifts differed on average from those of all-electron PySCF, whose whole core relaxes, by 0.04 eV for N (1%; 8 molecules; 0.02 eV in the final-state part alone), 0.05 eV for C (1%; 10 molecules; 0.03 eV in the final-state part alone), 0.15 eV for Al (6%; 6 molecules; 0.09 eV in the final-state part alone) and 0.03 eV for O (2%; 8 molecules; 0.05 eV in the final-state part alone). In tests on a few insulators and semiconductors, a line moved by 0.03 eV on average and 0.16 at most with the holes twice as far apart, at the same coverage (21 holes, in PBEsol); by 0.03 eV on average and 0.10 at most with a thicker slab (9 holes, in PBEsol); by 0.01 eV on average and 0.08 at most with a finer k-mesh (15 holes, in PBEsol); by 0.03 eV on average and 0.13 at most with a cutoff of 600 eV and exact projectors (9 holes, in r²SCAN). Between our thin slabs of one compound, the distance of the substrate's own lines from each other varies by up to about 0.4 eV (0.7 in SrTiO₃). No shift of a surface species from a free molecule was checked against measurements, and such a one also has the error of the face's vacuum level. The lines are for this coverage, and include the field of the species in the other cells. In three PBEsol tests outside metals, a quarter of the coverage moved a line by 0.14 to 0.37 eV, or 14 to 27% of the species' change to the vacuum level. A line also depends on its structure: bonds 0.02 Å shorter moved one molecule's Hf 4f by 0.22 eV.", "substrate": {"about": "Its own lines are of a hole on one atom near the clean slab's middle, which is only 4 Å under its outermost atoms, moved by their initial-state shifts to the mean of that element's atoms there.", "binding_energy_eV": {"Al 2p3/2": {"r²SCAN": 79.17, "HSE06": 79.05, "PBEsol": 78.95}, "O 1s": {"r²SCAN": 536.02, "HSE06": 535.91, "PBEsol": 536.13}}, "standard_deviation_of_those_atoms'_levels_in_r²SCAN_eV": {"Al": 0.0, "O": 0.06}, "electronic_permittivity_in_the_slab's_middle_in_r²SCAN": 3.1, "change_of_the_vacuum_level_from_the_clean_face's_in_r²SCAN_eV": -1.14}, "lines": [{"line": "N 1s", "atom": "N1", "which_is": "N in pyridine, bonded to 2 C, and to Al of the surface", "atoms_like_it_with_itself": 1, "bond_lengths_ang": {"C": [1.33, 1.34], "surface Al": [2.0]}, "height_over_the_clean_face's_outermost_heavy_atom_ang": 1.6, "binding_energy_eV": {"r²SCAN": 405.58, "HSE06": 405.63, "PBEsol": 405.63}, "shifts": [{"from": "free pyridine's N bonded to 2 C", "eV": {"r²SCAN": 1.0, "HSE06": 1.01, "PBEsol": 0.94}, "initial-state_part_in_r²SCAN_eV": 2.13, "final-state_part_in_r²SCAN_eV": -1.13}], "in_r²SCAN": {"bader_charge_without_and_with_the_hole_e": [-1.44, -1.26], "species'_gain_of_bader_electrons_with_the_hole": 0.14, "correction_for_the_hole's_images_already_included_eV": 3.02}}, {"line": "C 1s", "atom": "C2", "which_is": "C in pyridine, bonded to H, N and C", "atoms_like_it_with_itself": 2, "bond_lengths_ang": {"H": [1.09], "N": [1.34], "C": [1.38]}, "height_over_the_clean_face's_outermost_heavy_atom_ang": 2.1, "doubt": "Its energy was slow to settle, probably as electrons drifted into a level that the hole pulls down. So every functional's value may include some or all of that transfer, and a measured line may be split, or lie higher. ", "binding_energy_eV": {"r²SCAN": 291.61, "HSE06": 291.7, "PBEsol": 291.59}, "shifts": [{"from": "free pyridine's C bonded to H, N and C", "eV": {"r²SCAN": 0.27, "HSE06": 0.31, "PBEsol": 0.2}, "initial-state_part_in_r²SCAN_eV": 1.38, "final-state_part_in_r²SCAN_eV": -1.11}], "in_r²SCAN": {"bader_charge_without_and_with_the_hole_e": [0.44, -0.72], "species'_gain_of_bader_electrons_with_the_hole": 0.15, "range_of_the_like_atoms'_initial-state_shifts_from_this_one_eV": [0.0, 0.22], "correction_for_the_hole's_images_already_included_eV": 3.04}}, {"line": "C 1s", "atom": "C3", "which_is": "C in pyridine, bonded to H and 2 C", "atoms_like_it_with_itself": 3, "bond_lengths_ang": {"H": [1.08], "C": [1.38, 1.39]}, "height_over_the_clean_face's_outermost_heavy_atom_ang": 3.5, "binding_energy_eV": {"r²SCAN": 291.16, "HSE06": 291.21, "PBEsol": 291.18}, "shifts": [{"from": "free pyridine's C bonded to H and 2 C (the one at 290.70 eV in r²SCAN, 1.39 and 1.39 Å from its heavy neighbours)", "eV": {"r²SCAN": 0.46, "HSE06": 0.47, "PBEsol": 0.38}, "initial-state_part_in_r²SCAN_eV": 1.39, "final-state_part_in_r²SCAN_eV": -0.93}], "in_r²SCAN": {"bader_charge_without_and_with_the_hole_e": [-0.03, -1.25], "species'_gain_of_bader_electrons_with_the_hole": 0.12, "range_of_the_like_atoms'_initial-state_shifts_from_this_one_eV": [-0.04, 0.29], "correction_for_the_hole's_images_already_included_eV": 3.13}}, {"line": "Al 2p3/2", "atom": "Al4", "which_is": "surface Al bonded to 5 O, and to N of the species", "atoms_like_it_with_itself": 1, "bond_lengths_ang": {"O": [1.79, 1.84, 1.96, 2.01, 2.05], "species N": [2.0]}, "height_over_the_clean_face's_outermost_heavy_atom_ang": -0.2, "binding_energy_eV": {"r²SCAN": 79.07, "HSE06": 78.99, "PBEsol": 78.86}, "shifts": [{"from": "the substrate's own line", "eV": {"r²SCAN": -0.1, "HSE06": -0.06, "PBEsol": -0.09}, "initial-state_part_in_r²SCAN_eV": -0.18, "final-state_part_in_r²SCAN_eV": 0.08}], "in_r²SCAN": {"bader_charge_without_and_with_the_hole_e": [2.5, 2.94], "correction_for_the_hole's_images_already_included_eV": 2.72}}], "agreement_of_the_functionals": {"shifts_whose_sign_they_agree_on": 3, "shifts_whose_sign_they_disagree_on": 0, "other_shifts_within_0.1_eV_of_zero_in_one_or_more": 1, "their_mean_span": "0.08 eV, or 17% of the shifts' mean size"}, "clean_face's_top_atoms'_binding_energies_in_r²SCAN_eV": ["Al bonded to 5 O, 0.4 Å deep: 79.54", "Al bonded to 6 O, 1.7 Å deep: 79.37"], "structure": {"about": "In Å, with z along the outward normal. The atoms with lines are numbered, and the rest of the species and the slab's nearest atoms follow.", "cell_ang": [[10.798, 0.0, 0.0], [0.674, 11.272, 0.0], [0.0, 0.0, 24.0]], "atoms": ["N1 0.00 0.00 0.00", "C2 0.51 1.14 0.49", "C3 -1.51 -0.12 1.84", "Al4 0.56 -0.58 -1.83", "C -1.01 1.07 2.33", "C -0.97 -0.63 0.67", "C 0.03 1.70 1.66", "H -1.42 1.51 3.24", "H -2.31 -0.65 2.34", "H -1.29 -1.58 0.24", "H 1.32 1.58 -0.08", "H 0.46 2.63 2.02", "O 2.34 -0.51 -1.61", "O 0.35 -2.39 -1.59", "O 0.34 1.23 -2.55", "O 0.90 -1.21 -3.71", "O -1.35 -0.81 -2.53", "O 2.78 2.14 -1.60", "Al -0.58 -2.43 -3.28", "Al 2.70 -1.34 -3.29", "Al -2.97 -1.59 -2.04", "Al -1.43 0.88 -3.30", "Al -0.54 2.91 -2.04", "O -1.89 1.75 -1.62", "Al 3.66 0.66 -2.04", "Al 1.82 2.04 -3.31", "O 1.11 3.71 -2.54", "O 2.94 0.61 -3.75", "Al 1.22 -3.86 -2.03", "O -2.09 -3.30 -2.53", "O 2.86 -3.05 -2.53", "Al 3.01 3.92 -2.04", "O -3.85 -0.10 -1.61", "Al 0.31 -0.82 -5.39"]}, "run_times": ["the ground state of a slab in VASP, in PBEsol and then r²SCAN and then HSE06, with its answer to a field (161 atoms): 2,121 s on 16 vCPUs (AMD EPYC).", "a core hole of a slab in VASP, in PBEsol and then r²SCAN and then HSE06, 4 runs (161 atoms): 692 to 1,082 s each on 16 vCPUs (AMD EPYC, Intel Xeon)."]}